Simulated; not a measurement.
{"title": "On α-AlF₃(11-20), one Al atom takes 2 CO", "sort": "ligand addition", "process": "A model of a step in thermal atomic layer etching. Materials and reagents are varied systematically, so this pair needn't be a known or workable etch.", "surface": "α-AlF₃(11-20). The reacting atom is one of the top Al atoms, chosen for its low coordination. It starts with 5 F as neighbours, of which 1 F is terminal.", "notation": "Each energy is that of its equation's right side less the left, so it's negative where energy is released. What isn't in square brackets is a gas.", "series": [{"series": "On fluorides and fluorinated surfaces, a metal atom takes 2 CO", "what_changes": "the surface", "here": "α-AlF₃(11-20)"}, {"series": "On surfaces of AlF₃, a metal atom takes 2 CO", "what_changes": "the face or the site", "here": "α-AlF₃(11-20)"}, {"series": "On α-AlF₃(11-20), one Al atom takes 2 of a neutral base", "what_changes": "the ligand", "here": "CO"}, {"series": "On α-AlF₃(11-20), one Al atom takes one CO after another", "what_changes": "their number", "here": 2}], "method": {"slab": "The slab was cut from the crystal, at r²SCAN+rVV10's lattice, as a stoichiometric and nonpolar one whose ending the learned potential PET-MAD chose. Both its sides were relaxed in r²SCAN+rVV10 before its lowest atoms were held. For this record DFT relaxed all but the 20 held atoms of the slab's 128 (Al₃₂F₉₆), in a periodic cell of 11.85 by 12.49 Å at 69° (1.39 nm²) that is 30 Å high.", "dft": "Plane-wave PAW DFT in our DFT code, with a cutoff of 570 eV (around which the plane waves fade out), the Γ point alone, Gaussian smearing of 0.02 eV and a dipole correction. Each gas is one molecule in a box, at the same cutoff. Structures were converged on r²SCAN+rVV10's own forces, to 0.03 eV/Å unless a doubt says otherwise, by our optimiser, in which a learned potential only chooses the next point. Each energy is then a single point with a search for lower electronic states, magnetic ones included. The values in HSE06-D3(BJ), rev-vdW-DF2, RPBE and ωB97M-V are such single points on r²SCAN+rVV10's structures, and not those methods' own minima or saddles. RPBE has no dispersion term, so can put a state that dispersion binds, as it does a large adsorbed molecule, far too high.", "search": "Each changed surface was searched with the potential PET-MAD-S 1.6, learned from r²SCAN without spin, with D3(BJ) added, in 144 to 528 relaxations from random starts, short hot dynamics, ligands placed anew and hops of anions. Only forms in which every ligand is whole and bonded to the reacting atom, and no other metal atom has moved by over 1.6 Å, were counted. Those counts include a deeper search, from new starts and with more moves of anions, for the surface with 2 CO on its Al atom and the surface without its Al atom and 3 F. The vacancy was also searched without the limit on moves. Molecules' shapes and spins were searched with the learned potential OrbMol-v2. DFT relaxed the lowest one or few of each, and its own lowest is given. A lower form may exist.", "crystal": "The bulk crystal is AlF₃ in the space group R-3c, relaxed in r²SCAN+rVV10, with a 5×5×5 mesh of k-points."}, "known_errors": ["This sort of step hasn't been checked against measurements on surfaces.", "A search with twice the effort and another seed led DFT to a form of one of the changed surfaces over 0.1 eV lower in 11 of 46 repeated cases (by up to 1.33 eV). Those repeats were made without any deeper search. On halides, slabs with 1.5 to 2.1 times the atoms changed 12 cases' energies by 0.076 eV on average (2.1% of their mean size), and by at most 0.22. VASP, on the same structures and where it found the same total moments, changed 26 cases' energies by 0.035 eV on average (1.3% of their mean size), and by at most 0.18. A finer k-mesh changed 24 cases' energies by 0.007 eV on average (0.2% of their mean size), and by at most 0.08.", "With two or more ligands on the atom, one search alone can miss a far lower form. ", "Molecules and crystals passed our check of the changes between like cases, against measured or tabulated enthalpies, which include the vibrations that these energies lack. r²SCAN+rVV10's mean errors, with their shares of the enthalpies' mean size, were 0.17 eV (5%) for 19 sublimations of halides, 0.10 eV (9%) for 13 gaseous dimers and adducts, 0.31 eV (33%) for 9 gas reactions that each exchange two to four F for Cl (half of it from InF₃ alone) and 0.33 eV (35%) for 4 reactions that form gaseous acetylacetonates. In the first two groups its values mostly lie above the enthalpies. On r²SCAN+rVV10's structures the four shares were 4, 8, 50 and 52% in HSE06-D3(BJ); 11, 10, 39 and 46% in rev-vdW-DF2; 43, 42, 41 and 53% in RPBE; 4, 5, 35 and 24% in ωB97M-V.", "Energies are electronic ones, extrapolated to no smearing, with no zero-point, thermal or entropy terms and no spin–orbit coupling. They hold for this slab and coverage, and the slab's size wasn't varied for this case.", "These are differences between minima. No barrier was calculated, nor any decomposition of the ligands, and each gas is the one written molecule, though some would condense or form larger ones."], "values": [{"quantity": "energy to take up the last ligand", "definition": "[the surface with 1 CO on its Al atom] + CO → [the surface with 2 CO on its Al atom]", "eV": {"r²SCAN+rVV10": 0.03, "HSE06-D3(BJ)": 0.2, "rev-vdW-DF2": 0.11, "RPBE": 0.63, "ωB97M-V": 0.18}, "agreement": "The 4 methods with dispersion agree on the sign, and span 0.17 eV."}, {"quantity": "energy for the atom to leave with its ligands", "definition": "[the surface with 2 CO on its Al atom] → [the surface without its Al atom and 3 F] + AlF₃(CO)₂", "eV": {"r²SCAN+rVV10": 3.95, "HSE06-D3(BJ)": 3.41, "rev-vdW-DF2": 3.18, "RPBE": 1.29, "ωB97M-V": 3.65}, "agreement": "The 4 methods with dispersion agree on the sign, and span 0.77 eV, or 19% of r²SCAN+rVV10's value. RPBE, without dispersion, has the same sign as r²SCAN+rVV10."}, {"quantity": "energy for the atom to leave as its plain halide", "definition": "[the starting surface] → [the surface without its Al atom and 3 F] + AlF₃", "eV": {"r²SCAN+rVV10": 4.28, "HSE06-D3(BJ)": 3.91, "rev-vdW-DF2": 3.52, "RPBE": 2.24, "ωB97M-V": 4.06}, "agreement": "The 4 methods with dispersion agree on the sign, and span 0.76 eV, or 18% of r²SCAN+rVV10's value. RPBE, without dispersion, has the same sign as r²SCAN+rVV10."}, {"quantity": "energy of the whole removal from this site", "definition": "[the starting surface] + 2 CO → [the surface without its Al atom and 3 F] + AlF₃(CO)₂", "eV": {"r²SCAN+rVV10": 3.11, "HSE06-D3(BJ)": 2.84, "rev-vdW-DF2": 2.54, "RPBE": 1.52, "ωB97M-V": 3.09}, "agreement": "The 4 methods with dispersion agree on the sign, and span 0.57 eV, or 18% of r²SCAN+rVV10's value. RPBE, without dispersion, has the same sign as r²SCAN+rVV10."}, {"quantity": "energy of the vacancy's healing", "definition": "[the surface without its Al atom and 3 F] → [the surface without its Al atom and 3 F, with its other metal atoms free to change sites]", "eV": {"HSE06-D3(BJ)": -0.85, "rev-vdW-DF2": -0.84, "RPBE": -0.67, "ωB97M-V": -0.92}}, {"quantity": "energy of the whole removal from the bulk crystal", "definition": "[one Al atom's share of the bulk crystal] + 2 CO → AlF₃(CO)₂", "eV": {"r²SCAN+rVV10": 2.26, "HSE06-D3(BJ)": 2.07, "rev-vdW-DF2": 1.85, "RPBE": 1.1, "ωB97M-V": 2.28}, "agreement": "The 4 methods with dispersion agree on the sign, and span 0.43 eV, or 19% of r²SCAN+rVV10's value. RPBE, without dispersion, has the same sign as r²SCAN+rVV10."}], "notes": ["In the search for the surface with 2 CO on its Al atom, the learned potential met a form 0.85 eV below its own lowest, in which a ligand was no longer bonded to the reacting atom, and which DFT didn't calculate. That form was passed over, so the state may be metastable.", "The energies of leaving and removal are to the vacancy at the atom's own site. Adding the energy of healing gives them once its neighbours have moved."], "states": {"about": "All of these are r²SCAN+rVV10's, unless a key names another method. An atom's number is its place in the cell, and a bonded neighbour is any atom within about 1.3 times the sum of the covalent radii. A slab's gap and edges are those of the whole thin slab at its k-points, surface states and underside included, so they aren't the material's own. Where a molecule has no bound empty level, its LUMO is a state of its box. The dipole is the whole cell's, and is positive where its positive end is on top. Numbers differ from state to state. Positions are those of the reacting atom, its ligands and their bonded neighbours, or of the atoms around a vacancy, with the vacuum along +z.", "each": [{"state": "the starting surface", "formula": "Al₃₂F₉₆", "bonded_neighbours_Å": {"Al32": "F117 1.64, F90 1.76, F87 1.79, F86 1.81, F102 1.83"}, "bonds_that_tie_it_to_the_surface_Å": {"Al32": [1.76, 1.79, 1.81, 1.83]}, "bader_charges_e": {"Al32": 2.65}, "gap_eV": {"r²SCAN+rVV10": 7.12, "HSE06-D3(BJ)": 8.54}, "band_edges_from_the_vacuum_eV": {"r²SCAN+rVV10": {"highest_filled": -10.54, "lowest_empty": -3.43}, "HSE06-D3(BJ)": {"highest_filled": -11.74, "lowest_empty": -3.2}}, "dipole_e_Å": 0.0, "positions_Å": "Al32 2.21 5.83 14.37; F86 1.20 7.26 14.83; F87 0.74 5.15 13.60; F90 2.78 6.72 12.96; F102 3.07 4.34 13.75; F117 3.17 5.92 15.69"}, {"state": "the surface with 1 CO on its Al atom", "formula": "Al₃₂COF₉₆", "other_starts_relaxed_by_dft_lie_higher_by_eV": [0.36], "bonded_neighbours_Å": {"Al32": "F117 1.68, F90 1.81, F86 1.82, F102 1.83, F87 1.85, C129 2.18"}, "bonds_that_tie_it_to_the_surface_Å": {"Al32": [1.81, 1.82, 1.83, 1.85]}, "ligands'_bonds_to_metal_atoms_Å": ["CO: C129–Al32 2.18"], "rise_from_its_starting_place_Å": 0.07, "bader_charges_e": {"Al32": 2.64, "C129": 1.13, "sum over the ligands": 0.02}, "gap_eV": {"r²SCAN+rVV10": 6.52, "HSE06-D3(BJ)": 8.29}, "dipole_e_Å": 0.35}, {"state": "the surface with 2 CO on its Al atom", "formula": "Al₃₂C₂O₂F₉₆", "other_starts_relaxed_by_dft_lie_higher_by_eV": [0.42], "bonded_neighbours_Å": {"Al32": "F102 1.74, F87 1.77, F117 1.79, F90 1.79, C129 2.18, C131 2.19"}, "bonds_that_tie_it_to_the_surface_Å": {"Al32": [1.74, 1.77, 1.79, 1.79]}, "ligands'_bonds_to_metal_atoms_Å": ["CO: C129–Al32 2.18", "CO: C131–Al32 2.19"], "rise_from_its_starting_place_Å": 0.0, "bader_charges_e": {"Al32": 2.62, "C129": 1.11, "C131": 1.11, "sum over the ligands": 0.02}, "gap_eV": {"r²SCAN+rVV10": 4.59, "HSE06-D3(BJ)": 6.24}, "band_edges_from_the_vacuum_eV": {"r²SCAN+rVV10": {"highest_filled": -9.37, "lowest_empty": -4.78}, "HSE06-D3(BJ)": {"highest_filled": -10.49, "lowest_empty": -4.24}}, "dipole_e_Å": 0.61, "positions_Å": "Al32 2.11 5.74 14.36; F87 0.64 5.22 13.51; F90 2.76 6.72 13.02; F102 3.00 4.38 13.75; F117 1.28 7.22 14.93; C129 1.50 4.64 16.15; O130 1.27 4.27 17.18; C131 3.78 6.26 15.68; O132 4.53 6.71 16.37"}, {"state": "CO", "formula": "CO", "bader_charges_e": {"C1": 1.21}}, {"state": "the surface without its Al atom and 3 F", "formula": "Al₃₁F₉₃", "other_starts_relaxed_by_dft_lie_higher_by_eV": [0.06, 0.1, 0.26, 0.53], "bonded_neighbours_Å": {"F113": "Al21 1.68", "F85": "Al16 1.67", "Al21": "F113 1.68, F88 1.82, F90 1.83, F87 1.83, F101 1.85, F89 1.87", "Al30": "F112 1.61, F73 1.71, F83 1.71, F108 1.75", "Al24": "F116 1.61, F106 1.71, F98 1.71, F104 1.71"}, "gap_eV": {"r²SCAN+rVV10": 6.67, "HSE06-D3(BJ)": 8.06}, "dipole_e_Å": 0.44, "positions_Å": "Al21 15.94 7.26 12.10; Al24 15.96 2.72 14.42; Al30 12.26 8.63 14.19; F85 12.39 5.20 13.55; F113 14.55 6.82 12.94"}, {"state": "AlF₃(CO)₂", "formula": "AlC₂O₂F₃", "bonded_neighbours_Å": {"Al1": "F3 1.66, F2 1.66, F4 1.66, C5 2.25, C7 2.25"}, "bader_charges_e": {"Al1": 2.6, "F2": -0.87, "F3": -0.87, "F4": -0.87, "C5": 1.16, "C7": 1.16}, "homo_lumo_gap_eV": {"r²SCAN+rVV10": 6.07, "HSE06-D3(BJ)": 7.7}, "positions_Å": "Al1 7.78 8.51 9.01; F2 6.64 7.48 8.38; F3 7.34 9.64 10.14; F4 9.36 8.41 8.51; C5 7.35 9.98 7.37; O6 7.14 10.72 6.55; C7 8.21 7.03 10.64; O8 8.42 6.29 11.46"}, {"state": "AlF₃", "formula": "AlF₃", "bonded_neighbours_Å": {"Al1": "F4 1.63, F3 1.63, F2 1.63"}, "bader_charges_e": {"Al1": 2.6, "F4": -0.87}}, {"state": "the surface without its Al atom and 3 F, with its other metal atoms free to change sites", "formula": "Al₃₁F₉₃", "other_starts_relaxed_by_dft_lie_higher_by_eV": [0.0, 0.1], "bonded_neighbours_Å": {"F88": "Al30 1.76, Al21 1.79", "F85": "Al16 1.80, Al30 1.84", "Al30": "F113 1.63, F88 1.76, F73 1.78, F85 1.84, F83 1.87", "F100": "Al24 1.64", "Al27": "F111 1.62, F108 1.68, F109 1.72, F107 1.72"}, "gap_eV": {"r²SCAN+rVV10": 6.77, "HSE06-D3(BJ)": 8.18}, "dipole_e_Å": 0.13}]}, "run_times": ["r²SCAN+rVV10 relaxation in our DFT code, with the learned potential PET-MAD choosing the steps, 13 runs (124 to 132 atoms): 43 to 331 s each on 16 vCPUs (AMD EPYC, Intel Xeon).", "r²SCAN+rVV10 single point in our DFT code, with a search for lower electronic states, 13 runs (124 to 132 atoms): 50 to 151 s each on 16 vCPUs (AMD EPYC, AMD EPYC 9755, Intel Xeon, Intel Xeon 6975P-C, Intel Xeon Platinum 8488C).", "search for low forms with the learned potential PET-MAD and D3(BJ), 7 runs (124 to 132 atoms): 1,113 to 3,736 s each on 16 vCPUs (AMD EPYC, Intel Xeon).", "search for low forms with the learned potential PET-MAD and D3(BJ) (128 atoms): 2,065 s on 32 vCPUs (Intel Xeon).", "rev-vdW-DF2 single point in our DFT code, with a search for lower electronic states, 5 runs (124 to 132 atoms): 34 to 64 s each on 16 vCPUs (AMD EPYC, Intel Xeon, Intel Xeon 6975P-C).", "RPBE single point in our DFT code, with a search for lower electronic states, 5 runs (124 to 132 atoms): 24 to 78 s each on 16 vCPUs (AMD EPYC, AMD EPYC 9755, Intel Xeon).", "HSE06-D3(BJ) single point in our DFT code, with a search for lower electronic states, 3 runs (124 to 128 atoms): 11 s each on one H200.", "ωB97M-V single point in our DFT code, with a search for lower electronic states, 3 runs (124 to 128 atoms): 23 to 42 s each on one H200.", "HSE06-D3(BJ) single point in our DFT code, with a search for lower electronic states, 2 runs (130 to 132 atoms): 15 to 19 s each on one H100.", "ωB97M-V single point in our DFT code, with a search for lower electronic states, 2 runs (130 to 132 atoms): 30 to 32 s each on one H100.", "search for a molecule's low forms with the learned potential OrbMol-v2, 3 runs (3 to 8 atoms): 7 to 28 s each on 8 vCPUs (AMD EPYC, Intel Xeon).", "r²SCAN+rVV10 relaxation of a molecule in our DFT code, with the learned potential OrbMol-v2 choosing the steps, 3 runs (2 to 8 atoms): 11 to 94 s each on 16 vCPUs (AMD EPYC, Intel Xeon).", "r²SCAN+rVV10 single point of a molecule in our DFT code, with a search for lower electronic states, 3 runs (2 to 8 atoms): 29 to 48 s each on 8 vCPUs (AMD EPYC).", "rev-vdW-DF2 single point of a molecule in our DFT code, with a search for lower electronic states, 3 runs (2 to 8 atoms): 18 to 24 s each on 8 vCPUs (AMD EPYC).", "RPBE single point of a molecule in our DFT code, with a search for lower electronic states, 3 runs (2 to 8 atoms): 10 to 14 s each on 8 vCPUs (AMD EPYC).", "HSE06-D3(BJ) single point of a molecule in our DFT code, with a search for lower electronic states, 2 runs (2 to 4 atoms): 18 to 20 s each on 8 vCPUs (AMD EPYC).", "ωB97M-V single point of a molecule in our DFT code, with a search for lower electronic states, 2 runs (2 to 4 atoms): 63 to 92 s each on 8 vCPUs (AMD EPYC).", "HSE06-D3(BJ) single point of a molecule in our DFT code, with a search for lower electronic states (8 atoms): 8 s on one H200.", "ωB97M-V single point of a molecule in our DFT code, with a search for lower electronic states (8 atoms): 12 s on one H200.", "r²SCAN+rVV10 single point of the bulk crystal in our DFT code, with a search for lower electronic states (8 atoms): 4 s on 16 vCPUs (AMD EPYC).", "rev-vdW-DF2 single point of the bulk crystal in our DFT code, with a search for lower electronic states (8 atoms): 4 s on 16 vCPUs (AMD EPYC).", "RPBE single point of the bulk crystal in our DFT code, with a search for lower electronic states (8 atoms): 3 s on 16 vCPUs (AMD EPYC).", "HSE06-D3(BJ) single point of the bulk crystal in our DFT code, with a search for lower electronic states (8 atoms): 42 s on 16 vCPUs (AMD EPYC).", "ωB97M-V single point of the bulk crystal in our DFT code, with a search for lower electronic states (8 atoms): 23 s on one H200."]}